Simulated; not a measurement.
{"formula": "BN", "space_group": "P6_3/mmc", "property": "point defect", "of": {"defect": "interstitial As"}, "method": {"name": "HSE06 supercell at one k-point, with the atoms relaxed from where r²SCAN+rVV10 left them after a search in PBEsol, and corrected for its size, with r²SCAN+rVV10's changes of energy in a larger supercell of 200 atoms", "program": "VASP 6.6.1, with our DFT code for the band gap and the permittivities, and pydefect 0.10.1 for the correction", "known_error": "This sort of defect wasn't checked systematically, but donors' levels deeper than 0.1 eV were 0.3 eV from measured ones on average, and anion vacancies' 0.5 eV; those tests had no larger supercell and no relaxation in the hybrid. This method failed a later check on impurities of many sorts, though it would have passed without the cases in Ge. It missed 11 of 52 measured levels, and we allowed at most a fifth. With each missed one put at a band edge, it was off by 17% of the gap on average, and a guess of mid-gap by 24%. That leaves out 54 more, which it hadn't settled or hadn't been run for. Of the 33 in hosts other than Ge it missed 2, and was off by 9%, against that guess's 24%."}, "notes": ["Charges from +3 to −3 were calculated, in a supercell of 96 atoms whose images lie 9.9 Å apart. There, at one mean-value k-point, away from Γ, VASP relaxed 21 defect structures with PBEsol, and then, with r²SCAN+rVV10, the best at each charge that the defect held. A relaxation stops, often at its first step in the second functional, once it is predicted to gain under 4 meV more in the first or 8 meV in the second, and that gain is counted. One that runs out of steps may have up to 50 meV left. The size correction (after Kumagai and Oba) uses a static permittivity of 3.2 to 6.3 by axis.", "Each charge's spin was chosen at a k-point that splits degenerate levels, and in PBEsol unless another came close there, so a higher one may be the true one. Only its likeliest places were calculated, so a lower one may have been missed. Only the nearest neighbours are listed, so longer bonds may be left out.", "The remaining notes are on the crystal's structure and ground state.", "The gap in r²SCAN+rVV10 is typically 20 to 30% too narrow, by our tests."], "caution": "Some of these results are doubtful; see the notes after them.", "values": {"host_band_gap_eV": 5.52, "stable_charges": [2, 1, 0, -1, -3], "transition_levels": [{"charges": "+2/+1", "above_valence_band_eV": 0.56, "below_conduction_band_eV": 4.96}, {"charges": "+1/0", "above_valence_band_eV": 2.27, "below_conduction_band_eV": 3.25}, {"charges": "0/-1", "above_valence_band_eV": 3.15, "below_conduction_band_eV": 2.37}, {"charges": "-1/-3", "above_valence_band_eV": 4.62, "below_conduction_band_eV": 0.9}], "capture_of_a_carrier": {"charge_before": -1, "captures": "hole", "zero_phonon_line_eV": 3.15, "relaxation_energy_eV": 0.69, "mean_phonon_energy_meV": 99, "huang_rhys_factor": 7.0, "classical_barrier_to_nonradiative_capture_eV": 2.2, "emission_peak_if_radiative_eV": 2.46, "emission_width_at_300_K_eV": 0.63}}, "structure": {"cell": {"a": 2.501, "c": 6.526}, "sites": [["B", "2c", "1/3", "2/3", 0.25], ["N", "2d", "1/3", "2/3", 0.75]], "relaxed_in": "r²SCAN+rVV10", "starting_structure": "a measured one from the Crystallography Open Database"}, "ground_state": {"method": "r²SCAN+rVV10", "program": "our DFT code", "energy_above_hull_meV_per_atom": 0, "magnetic_order": "none"}, "notes_on_the_results": {"notes": ["VASP then relaxed the perfect cell and eight of the defect's structures in HSE06, on the same lattice but without dispersion forces. The perfect cell's atoms hardly moved. The valence-band top is the perfect cell's highest level, moved by r²SCAN's step from its k-point to the true top, and the gap of 5.5 eV is HSE06's by our DFT code.", "With r²SCAN+rVV10, VASP also relaxed the states that are stable or nearly so in a larger supercell, of 200 atoms whose images lie 12.5 Å apart, and corrected them likewise. That changed their energies by −0.05 eV at +3, −0.06 eV at +2, −0.12 eV at +1, −0.08 eV at 0, −0.09 eV at −1, −0.24 eV at −2 and −0.31 eV at −3. HSE06 wasn't run in that cell, and its energies at those charges are given the same changes. A still larger cell might move a level by up to as much again, either way.", "As the Fermi level rises through the gap, the defect's charge goes from +2 to +1, then 0, then −1, then −3. (+2/+1) lies 0.56 eV above the valence-band top and 4.96 eV below the conduction-band bottom. (+1/0) lies 2.27 eV above the valence-band top and 3.25 eV below the conduction-band bottom. (0/−1) lies 3.15 eV above the valence-band top and 2.37 eV below the conduction-band bottom. (−1/−3) lies 4.62 eV above the valence-band top and 0.90 eV below the conduction-band bottom. It takes more than one electron at once (negative U), and there the charge −2 lies 0.31 eV higher.", "Counting from the valence-band top, the study from r²SCAN+rVV10's energies, in the same gap, has (+2/+1) at 0.50 eV; (+1/0) at 2.27 eV; (0/−1) at 3.21 eV; (−1/−3) at 4.70 eV.", "At a charge of −3, it has 4 B at 2.05 Å and 1 N at 2.39 Å, and one N atom has moved 1.1 Å away from it. At a charge of −1, it has 1 N at 2.01 Å and 3 B at 2.10 to 2.17 Å. At a charge of 0, with one unpaired electron and 63% of the atoms' spin on one As, it has 1 N at 2.03 Å and 4 B at 2.20 to 2.44 Å. At a charge of +1, with two unpaired electrons and 69% of the atoms' spin on one As, it has 1 N at 2.06 Å and 3 B at 2.39 to 2.45 Å. At a charge of +2, with one unpaired electron and 54% of the atoms' spin on one As, it has 6 N at 2.33 to 2.63 Å and 6 B at 2.43 to 2.55 Å.", "The defect's own relaxation in HSE06 gained 0.04 eV at +3, 0.03 eV at +2, 0.02 eV at +1, 0.02 eV at 0, 0.03 eV at −1, 0.03 eV at −2 and 0.03 eV at −3.", "At a charge of −1 the defect can capture a hole from the valence-band top, which frees 3.15 eV. The atoms then move, by 1.4 amu^½ Å in mass-weighted distance, and give 0.69 eV to phonons, so the emission peaks at 2.46 eV. Of that relaxation, 0.13 eV is the correction for the cell's size, mostly for the ions' polarisation beyond it. The motion and its forces are only those within the cell. By the forces that set off that motion, the phonons' mean energy is 99 meV, and so the Huang–Rhys factor is 7.0. That makes the band 0.61 eV wide at half its height in the cold, and 0.63 eV at 300 K. The two states' parabolas cross 2.2 eV up, which is the classical barrier to capture without light. Any error in HSE06's gap passes into these energies. Stiff modes rule the phonons' mean energy, so the Huang–Rhys factor is a lower bound. In our one test, HSE06 put the emission of C in GaN 0.6 eV too low.", "HSE06 often makes so wide a gap too narrow, by a few tenths of an eV or, in the widest, by over 2 eV, so levels may lie further from one edge or both than is given, and one just inside the true gap may be missed.", "The functionals r²SCAN+rVV10, HSE06 and DD-RSH-CAM agree that this defect can turn positive (a donor level) or negative (an acceptor level), but not on its charges: in r²SCAN+rVV10 and HSE06 it is stable at a charge of +2, +1, 0, −1 and −3; in DD-RSH-CAM at +3, +2, +1, 0, −1 and −3. A level counts here however deep it is, and needn't dope the crystal. Further charges may be stable in DD-RSH-CAM. Of the levels that can be compared, (+2/+1) differs most: r²SCAN+rVV10, HSE06 and DD-RSH-CAM put it 9%, 10% and 16% of the way up their gaps, and differ by 7% of the gap. These results aren't independent: each hybrid starts from r²SCAN+rVV10's structures and spins and tries no other charge, and r²SCAN+rVV10 takes HSE06's band edges.", "Across a series of dopants between the atoms in this crystal, r²SCAN+rVV10, HSE06 and DD-RSH-CAM agree on the trend of the levels that all three give as values. Among 7 dopants, 41 pairs of those levels have the same charges and lie at least 5% of the gap apart in some functional, and all three put 41 of these pairs in the same order. That leaves out any level that one of them doesn't settle, on which they may agree less. On whether a dopant can turn positive, negative, both or neither anywhere in the gap, they agree for 7 of the 7 whose stable charges all three give."]}, "run_times": {"this_property": ["Our DFT code, r²SCAN single point, 2 runs (4 atoms): 3 s (324 k-points) and 7 s (1,350 k-points) on 4 vCPUs.", "Our DFT code, r²SCAN single point with band energies, 4 runs (4 atoms): from 2 s (720 k-points, bands at 4 k-points) to 4 s (324 k-points, bands at 140 k-points) on 4 vCPUs, summing to 12 s.", "Our DFT code, HSE06 single point with band energies (4 atoms, 192 k-points, bands at 6 k-points): 12 s on 16 vCPUs (AMD EPYC).", "Our DFT code, r²SCAN DFPT Γ-point phonons, permittivity and Born charges with their ground state (4 atoms, 324 k-points, further k-points of its own for the field's response): 8 s on 4 vCPUs (Intel Xeon 6975P-C).", "pydefect, finite-size charge corrections, 49 runs: 2 to 12 s each on 4 vCPUs, summing to 2.5 min.", "Its runs, timed or not, include those on the perfect crystal, and the semilocal search for the defect's structures."]}}